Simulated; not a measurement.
{"formula": "TlCoSbF6", "space_group": "P3", "property": "magnetic ground state among collinear orders", "method": {"name": "r²SCAN+U (U = 2.3 eV on Co)", "program": "dft", "known_error": "On oxides and halides with a U in our tests, it told rightly whether a magnet has a net moment or is an antiferromagnet in 158 of 184, missed measured ordered moments by 0.3 μB on average, and gave an order to 10 of 11 that really have none. Its competing phases and elements may have used any of our builds. Put on one zero, their energies agreed within 0.13 meV per atom in nine of ten, but about one magnetic run in fifty ended in another state."}, "notes": ["The moments are spins alone, and a site's is that within a sphere whose radius is about 0.4 of its atom's shortest bond.", "A label such as F1 counts that element's sites, in the structure's order.", "The values with spin–orbit coupling rest on a further run, with no atom moved and the spins started along c. All the others leave it out.", "In our tests on five chlorides and bromides, the gap in r²SCAN with a U was up to 1.5 eV too narrow. We have tested no fluoride, whose gap may be several eV too narrow."], "caution": "Some of these results are doubtful; see the notes after them.", "structure": {"cell": {"a": 5.772, "c": 5.363}, "sites": [["Tl", "1a", 0, 0, 0], ["Co", "1b", "1/3", "2/3", 0.4574], ["Sb", "1c", "2/3", "1/3", 0.525], ["F", "3d", 0.0651, 0.3396, 0.638], ["F", "3d", 0.4444, 0.4094, 0.2738]], "relaxed_in": "r²SCAN+U (U = 2.3 eV on Co)", "starting_structure": "a calculated one from the Alexandria database"}, "values": {"magnetic_order": "ferromagnetic", "kind_of_order_is_decided_in_this_method": false, "net_moment_μB_per_formula_unit": 3.0, "magnetisation_T": 0.23, "site_moments_μB": {"Co": 2.61, "F1": 0.03}, "with_spin_orbit": {"sizes_of_spin_moments_μB": {"Co": 2.61}, "net_spin_moment_μB_per_formula_unit": 3.0}, "without_it_on_the_same_k_points": {"sizes_of_spin_moments_μB": {"Co": 2.61}, "net_spin_moment_μB_per_formula_unit": 3.0}, "list_of_orders": [{"order": "spins opposed in all of the Co–Co pairs at 5.36 Å and 2/3 at 5.77 Å", "energy_meV_per_magnetic_atom": -0.1}, {"order": "spins opposed in none of the Co–Co pairs at 5.36 Å and 2/3 at 5.77 Å", "energy_meV_per_magnetic_atom": -0.1}, {"order": "spins opposed in all of the Co–Co pairs at 5.36 Å and none at 5.77 Å", "energy_meV_per_magnetic_atom": 0.0}, {"order": "parallel spins", "energy_meV_per_magnetic_atom": 0}]}, "ground_state": {"method": "r²SCAN+U", "program": "dft", "energy_above_hull_meV_per_atom": 82}, "notes_on_the_results": {"notes": ["By their coarse meshes of k-points, the list's energies can be several meV off.", "The lowest orders that were compared lie within 1 meV per magnetic atom of each other, so in this method the crystal would order only below about 10 K, if at all, unless other pairs of spins couple more strongly.", "The crystal's relaxation began in space group P1 with 9 atoms in the primitive cell, and ended within 0.03 Å of the higher symmetry of space group P3.", "The magnetic order is undecided, since the lowest states are too close to rank with confidence. One of them has opposed spins and no net moment, and the values are for another.", "No state is clearly lower than this one, of those found from five collinear starts. The list's distances and energies, per Co, are from rougher runs with fewer k-points, on the structure relaxed from parallel spins. With the two compared states relaxed and with the full k-points, the best other state lies 0.1 meV per Co lower. That is so slight that parallel spins are shown by convention. The gap depends on the order: in r²SCAN+U and on the same k-points, another state, with opposed spins and no net moment, has a gap that is 0.10 eV wider. The list leaves out the state without moments, which lies at +2891.", "The electrons with a U may settle in several states, and this is the lowest that a search found in this cell."]}}